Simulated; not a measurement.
{"property": "migration barrier of a dopant or an impurity", "host": "ZrSiO4", "host_structure": "zircon-type", "guest": "N", "defect": "interstitial N", "charge": 3, "unpaired_electrons": 0, "choice_of_charge": "A rough first look in r²SCAN tried the charges +3, +1, −1 and −3. This one was taken as the lowest of those over part of the gap. It needn't be the stable one at a given Fermi level.", "definition": "The highest point of the lowest path that was found on which the guest can travel without end in at least one direction, counted from the defect's lowest form (a form is a relaxed local minimum), at a fixed charge and spin. As for diffusion in equilibrium, the path needn't pass through that form, though a guest that starts there has to get out of it first. The guest may take a host atom's site while that atom stays beside it (within 3.3 Å for the lowest form, unless the path has a lower one, and about 4.7 Å on the way, or 0.3 Å more in the larger cell). It leaves out the energy to form the defect, and any trapping at others.", "method": "Plane-wave PAW DFT in our DFT code, on the host's r²SCAN lattice, with the supercell fixed and all atoms free. Forms were relaxed from many starts and joined by climbing-image elastic bands, in r²SCAN at 420 eV, in 96 sites with one mean-value k-point. The search then went on from its low forms and hops in 324 sites with the Γ point. In all it took 101 relaxations and 83 bands in r²SCAN. r²SCAN's barrier is from single points on the deciding structures, at 520 eV with one mean-value k-point. HSE06's adds to each of those the change from r²SCAN to HSE06 in the 96-site cell, where both relaxed the forms and the bands. HSE06 had no search of its own. The barrier has no spin polarisation. Single points at 420 eV, with the searches' k-points, then tested the lowest form and the highest saddle against r²SCAN's triplet and, if that lay under 2.5 eV above, against a start with opposite spins. Warnings about magnetism can come from those. A charged cell has a uniform background, and no correction, which would nearly cancel in a barrier. There is no zero-point, thermal, spin–orbit or added dispersion term.", "known_errors": "Against measured barriers of interstitials, r²SCAN missed 13 in covalent semiconductors, mostly silicon, by 0.11 eV on average (at worst 0.75 too low); 5 of H, Li and He in TiO₂, SnO₂ and In₂O₃ by 0.42 eV on average (at worst 1.15 too low); and 10 loosely measured ones, most in nitrides, by 0.43 eV on average (at worst 1.15 too low). HSE06 did about as well. None was of a halogen or in HfO₂, ZrO₂ or Al₂O₃, and a measured barrier can include trapping or be along a harder direction. The search can miss a lower form or path. A second one, with other random starts and twice the effort, moved 3 of 97 barriers by over 0.1 eV. VASP, on the same structures, came within 0.02 eV of 18 r²SCAN barriers of closed-shell defects in hosts with a gap, on average, and 0.11 at worst.", "migration_barrier_eV": {"r2SCAN": 2.53, "HSE06": 2.68}, "r2SCAN_barrier_is_for_travel": "in all three dimensions", "directions": {"about": "These are r²SCAN's as relaxed, and those by extent count from form A. Directions and planes are in the conventional cell, and stand for their equivalents, which together may span more dimensions than one path does. All but the lowest had a lighter search, and so are upper bounds.", "r2SCAN_barriers_by_extent_of_travel_eV": {"in all three dimensions": 2.53}}, "path": {"about": "Structures and energies here are r²SCAN's as relaxed, before the final single points, and energies count from form A. A letter stands for all of a form's copies by symmetry, and a hop may be taken either way. Up to five of the lowest forms are listed, with those on the path. Other atoms than those named may lie well off their sites.", "forms": {"A": {"r2SCAN_energy_eV": 0.0, "is": "N between the sites, with a displaced Si atom 3.1 Å from it. Nearest to the guest are 2 O at 1.25 to 1.26 Å."}, "B": {"r2SCAN_energy_eV": 1.1, "is": "N between the sites. Nearest to the guest are 2 O at 1.23 to 1.30 Å."}, "C": {"r2SCAN_energy_eV": 1.26, "is": "N between the sites. Nearest to the guest are 2 O at 1.22 to 1.36 Å."}, "D": {"r2SCAN_energy_eV": 1.74, "is": "N between the sites. Nearest to the guest are 2 O at 1.23 to 1.36 Å."}, "E": {"r2SCAN_energy_eV": 2.27, "is": "N between the sites. Nearest to the guest are 1 O at 1.14 Å and 2 O at 2.02 to 2.04 Å."}}, "hops": [{"hop": 1, "between": ["A", "D"], "largest_moves": "Si by 1.8 Å and N by 1.1 Å", "r2SCAN_energies_along_it_eV": [0.0, 0.09, 1.23, 1.6, 2.04, 2.53, 2.41, 2.23, 1.74], "is_the_highest": true}, {"hop": 2, "between": ["D", "C"], "largest_moves": "N by 1.1 Å", "r2SCAN_energies_along_it_eV": [1.74, 1.97, 1.67, 1.37, 1.26]}, {"hop": 3, "between": ["C", "B"], "largest_moves": "O by 0.5 Å", "r2SCAN_energies_along_it_eV": [1.26, 1.26, 1.24, 1.14, 1.1]}, {"hop": 4, "between": ["A", "B"], "largest_moves": "Si by 1.0 Å and N by 0.8 Å", "r2SCAN_energies_along_it_eV": [0.0, 0.11, 0.8, 1.19, 1.16, 1.1]}, {"hop": 5, "between": ["A", "A"], "largest_moves": "N by 1.1 Å", "r2SCAN_energies_along_it_eV": [0.0, 0.08, 0.15, 0.08, 0.0]}], "a_sequence_of_hops_that_repeats": [1, 2, 3, 4, 5], "at_the_highest_saddle": "Nearest to the guest are 1 O at 1.21 Å and 1 O at 1.46 Å."}, "r2SCAN_as_relaxed_by_sites_in_the_supercell_eV": {"96": 2.58, "324": 2.53, "96, for the larger cell's form and saddle": 2.58}, "structures": {"about": "The cells are the host's r²SCAN ones. The atoms are those within 4.5 Å of the guest, in Å from it, as r²SCAN relaxed them. The saddle needn't lie beside the lowest form.", "space_group": "I4_1/amd (141)", "conventional_cell_ang": [[6.624, 0.0, 0.0], [0.0, 6.624, 0.0], [0.0, 0.0, 5.988]], "supercell_ang": [[-9.935, 9.935, 8.982], [9.935, -9.935, 8.982], [9.935, 9.935, -8.982]], "lowest_form": ["N 0.00 0.00 0.00", "O -0.66 -0.98 0.43", "O 0.16 0.07 -1.25", "O -0.74 2.31 0.15", "O 1.83 -1.37 0.87", "Si 0.49 2.15 1.21", "O 0.51 0.95 2.32", "O 1.70 2.15 0.11", "O -2.82 0.08 -0.73", "O 0.74 -2.45 -1.44", "Zr 0.49 2.31 -1.79", "Zr 0.55 -1.11 2.79", "Si 1.83 -2.46 -0.29", "Zr -2.92 -1.13 1.18", "O -2.79 0.96 1.61", "O -1.59 -1.20 -2.86", "O -1.59 2.19 -2.20", "Si -2.82 -1.15 -1.79", "Zr 0.46 -1.18 -3.34", "O -1.57 -1.12 3.04", "Zr -2.84 2.21 -0.29", "O -2.84 -2.35 -0.70", "O 0.47 0.94 -3.64", "O 3.84 0.05 -0.64", "O 0.33 -3.16 2.27", "O 2.52 -0.96 -2.84", "O 2.58 2.14 -2.21", "O 0.53 3.38 2.28", "O 3.42 -2.38 -0.82", "O 3.80 0.99 1.67", "O 2.64 -1.11 3.19", "Zr 3.93 -1.04 1.36", "Si 3.76 -1.03 -1.82", "Zr 3.81 2.21 -0.29", "O 1.74 -4.06 0.24", "Si -2.81 2.18 2.70"], "highest_saddle": ["N 0.00 0.00 0.00", "O -0.28 0.76 -0.90", "O 1.45 -0.01 0.18", "O -0.49 -2.10 -0.71", "O -2.18 -0.04 0.89", "Si 1.58 1.37 1.31", "O 0.29 1.24 2.24", "O 0.36 -2.15 1.62", "Si -2.45 1.22 0.00", "O 1.60 -0.89 -2.15", "Zr 1.64 -2.31 -0.27", "O 1.62 2.40 0.09", "Zr 1.79 1.27 -1.90", "Zr -1.78 -2.18 1.26", "O -1.84 2.42 0.81", "Si -1.74 -2.10 -1.78", "O -1.70 -0.84 -2.80", "O -2.95 1.20 -1.47", "Zr -1.79 1.19 2.83", "O -1.71 -0.92 3.15", "O -2.94 -2.13 -0.69", "Si 1.56 -2.13 2.72", "O 2.80 1.18 2.29", "O 0.35 1.19 -3.61", "O 2.78 -2.13 1.63", "Zr -1.84 1.19 -3.42", "O 3.71 1.15 -1.33", "O 1.55 -0.89 3.77", "Si 1.58 -2.10 -3.25", "O 1.57 3.29 -2.22", "O 3.67 -2.12 -0.70", "O 1.58 -3.35 -2.19"]}, "warnings_in_any_run_including_those_set_aside": {"cutoff_below_recommended": "The cutoff of 420 eV is below the recommended 500 eV.", "changed_orbitals": "An atom's p, d or f electrons moved to other orbitals or atoms between two SCF runs.", "neb_end_point": "The first end point is at least 0.519 eV higher than another geometry on the same side of the energy maximum, so the barrier from this end point is underestimated.", "lost_moment": "An atom or the cell lost its initial magnetic moment."}, "run_times": ["a first look at one charge, with several r²SCAN relaxations side by side, in our DFT code (97 atoms): 352 s on 16 vCPUs (AMD EPYC).", "a stretch of the search, which is many r²SCAN relaxations and elastic bands, in our DFT code, 4 runs (97 to 325 atoms): 2,044 to 6,248 s each on 16 vCPUs (AMD EPYC).", "r²SCAN single point, in our DFT code, 2 runs (97 atoms): 10 to 19 s each on 16 vCPUs (AMD EPYC).", "r²SCAN single point, at the higher cutoff and on the finer mesh, in our DFT code, 2 runs (325 atoms): 111 to 122 s each on 16 vCPUs (AMD EPYC).", "relaxations in r²SCAN and then in HSE06, in our DFT code (97 atoms): 113 s on 16 vCPUs (AMD EPYC).", "elastic bands in r²SCAN and then in HSE06, with their ends' relaxations, in our DFT code (97 atoms): 679 s on 16 vCPUs (AMD EPYC).", "HSE06 single point, in our DFT code (97 atoms): 50 s on 16 vCPUs (AMD EPYC).", "r²SCAN single points that test a closed shell against spin-polarised states, in our DFT code (325 atoms): 295 s on 16 vCPUs (AMD EPYC).", "r²SCAN and HSE06 single points that test a closed shell against spin-polarised states, in our DFT code, 2 runs (97 atoms): 335 to 361 s each on 16 vCPUs (AMD EPYC)."]}